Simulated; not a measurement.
{"formula": "Sc4RhAu2Zn", "space_group": "R-3m", "property": "Mössbauer parameters", "of": {"nucleus": "197Au"}, "method": {"name": "r²SCAN", "program": "dft", "known_error": "Those of linear gold(I) were 11 to 38% too small, and those of square-planar gold(III) up to 1.9 mm/s off, most of all where the measured one is near zero."}, "notes": ["Spin–orbit coupling is left out, which can move the gradients at and beside Au. In our tests it moved some heavy elements' by next to nothing, and Bi's in Bi₂Se₃ by over half.", "The line was fitted to shifts from −1.47 to +2.45 mm/s, so one outside that range may be further off."], "structure": {"cell": {"a": 4.718, "c": 23.019}, "sites": [["Sc", "6c", 0, 0, 0.1203], ["Sc", "6c", 0, 0, 0.3712], ["Rh", "3a", 0, 0, 0], ["Au", "6c", 0, 0, 0.2442], ["Zn", "3b", 0, 0, 0.5]], "relaxed_in": "r²SCAN", "starting_structure": "a calculated one from the Alexandria database"}, "values": {"sites": {"Au": {"isomer_shift_mm_per_s": null, "quadrupole_splitting_mm_per_s": 0.28, "Vzz_1e21_V_per_m2": 2.6, "asymmetry": 0, "Vzz_axis": "along c (towards a neighbouring Sc)"}}}, "ground_state": {"method": "r²SCAN", "program": "dft", "energy_above_hull_meV_per_atom": 30, "magnetic_order": "none"}, "notes_on_the_results": {"notes": ["The parameters are for atoms at rest. Velocities are for the γ ray of 77.3 keV. The splitting has the sign of eQVzz, for the ground level's tabulated quadrupole moment Q of +547 mb (Stone, IAEA, INDC(NDS)-0833, 2021).", "At Au the isomer shift comes out as +5.76 mm/s.", "By Löwdin's projections in the DFT code, Au's d orbitals hold 9.58 electrons, and dxy + dx²−y² − (dxz + dyz)/2 − dz² is 0.00, with z along the axis of Vzz. These counts move charge from anions to cations, so they compare only between sites with like neighbours, and to about 0.03 electron. A positive imbalance makes Vzz more positive, but uneven p orbitals, which aren't counted, often outweigh it.", "The isomer shift is against a source in Pt, from the density at the nucleus by a straight line that is fitted to the measured shifts of 12 sites. It misses those by nearly a fifth of their range, so the shift isn't given as a value."]}, "run_times": {"this_property": ["r²SCAN single point with electric field gradients (8 atoms, 2,916 k-points): 51 s on 4 vCPUs (Intel Xeon).", "r²SCAN single point with electric field gradients on a coarser k-mesh as a check (8 atoms, 1,372 k-points): 53 s on 4 vCPUs (Intel Xeon).", "r²SCAN single point (8 atoms, 784 k-points): 30 s on 4 vCPUs (AMD EPYC).", "Together these used 8.9 vCPU-minutes."]}}